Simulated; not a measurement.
{"formula": "Sr3Cu2Sc2O5S2", "space_group": "I4/mmm", "property": "the band gap in LAK, TASK, mTASK or HLE17, semilocal stand-ins for a hybrid", "method": {"name": "a meta-GGA made for gaps, starting from the crystal as relaxed in r²SCAN", "program": "VASP 6.6.1", "settings": {"functional": "TASK"}, "run_in": "TASK", "in_general": "Each meta-GGA is self-consistent on the ground state's structure and magnetic order, without spin–orbit coupling. In our tests against measured gaps, mean errors for s–p semiconductors and wide-gap insulators were: TASK +0.1 and −0.5 eV, mTASK +0.4 and +0.5, LAK −0.2 and −2.4, HLE17 −0.3 and −1.7, and r²SCAN −0.6 and −2.5. All were low for oxides with empty d shells, and TASK averaged −0.7 in oxides and fluorides. VASP gives the levels, and our own scripts find the band edges. Any check in GPAW calls Libxc through a wrapper of our own for LAK and HLE17, and makes some of its PAW files afresh."}, "values": {"band_gap_in_TASK_in_eV": 3.12, "excess_of_the_least_direct_gap_over_the_band_gap_in_TASK_in_eV": 0}, "structure": {"cell": {"a": 4.068, "c": 25.936}, "sites": [["Sr", "2a", 0, 0, 0], ["Sr", "4e", 0, 0, 0.1445], ["Cu", "4d", 0, 0.5, 0.25], ["Sc", "4e", 0, 0, 0.4237], ["O", "2b", 0, 0, 0.5], ["O", "8g", 0, 0.5, 0.0864], ["S", "4e", 0, 0, 0.3009]], "relaxed_in": "r²SCAN", "starting_structure": "a measured one from the Crystallography Open Database"}, "notes_on_the_results": {"notes": ["Band gap in TASK, by VASP, on the structure that r²SCAN gave: 3.12 eV, direct, at Γ.", "Band gap in r²SCAN itself, by our DFT code in the ground state: 2.26 eV, direct, at Γ."]}, "run_times": {"this_calculation": ["VASP, TASK ground state and band-edge search (14 atoms, 49 k-points): 6.8 min on 16 vCPUs (AMD EPYC)."]}}